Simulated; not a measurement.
{"formula": "CaTiO3", "space_group": "Imma", "property": "elastic stiffness", "method": {"name": "r²SCAN, from the stresses under strains of about 1% with the atoms relaxed, at 0 K", "program": "dft", "known_error": "In our tests of r²SCAN on semiconductors and insulators without moments, the bulk modulus was typically 6% from the measured one (167 crystals), and the shear modulus 4%, mostly too high (57)."}, "notes": ["The constants are the independent ones, in Voigt's notation, with x along a and y in the plane of a and b.", "The first three moduli are a polycrystal's, as Hill's means of Reuss's and Voigt's bounds, and they give the sound speeds and the Debye temperature. The hydrostatic bulk modulus is a single crystal's, in the limit of zero pressure. The minimum conductivity is Cahill's estimate of what vibrations alone would carry in the same solid fully disordered, at high temperature, and isn't the crystal's.", "An elastically stable crystal can still have unstable vibrations.", "The remaining notes are on the crystal's structure and ground state.", "The gap in r²SCAN is typically 20 to 30% too narrow, by our tests."], "values": {"bulk_modulus_GPa": 192, "shear_modulus_GPa": 105, "young_modulus_GPa": 266, "poisson_ratio": 0.27, "elastically_stable": true, "elastic_constants_GPa": {"C11": 342, "C12": 89.8, "C13": 126, "C22": 348, "C23": 113, "C33": 389, "C44": 103, "C55": 79.9, "C66": 98.3}, "density_g_per_cm3": 4.03, "hydrostatic_bulk_modulus_GPa": 191, "bulk_modulus_bounds_GPa": [191, 193], "shear_modulus_bounds_GPa": [103, 106], "universal_anisotropy_index": 0.16, "bulk_over_shear_modulus": 1.84, "young_moduli_along_x_y_z_GPa": [292, 305, 323], "linear_compressibilities_along_x_y_z_per_TPa": [1.9, 1.93, 1.39], "longitudinal_sound_speed_km_per_s": 9.07, "transverse_sound_speed_km_per_s": 5.09, "mean_sound_speed_km_per_s": 5.67, "debye_temperature_K": 754, "minimum_lattice_thermal_conductivity_W_per_m_K": 2.1}, "measured": ["Measured on CaTiO3 (Pnma): Debye temperature 750 K.", "Measured on CaTiO3 (perovskite, Pnma): Debye temperature 750 K (from elastic constants, from room-temperature mean sound velocity).", "Measured on CaTiO3 (Pnma): Debye temperature 750 K (calorimetric, from low-temperature heat capacity).", "Measured on CaTiO3 (perovskite, Pnma): Poisson's ratio 0.25.", "Measured on CaTiO3 (orthorhombic perovskite, Pnma): bulk modulus 181 GPa (300 K, high-pressure XRD equation of state).", "Measured on CaTiO3 (Pnma): bulk modulus 175 GPa (ultrasonic interferometry).", "Measured on CaTiO3 (perovskite, Pnma): bulk modulus 177 GPa (adiabatic).", "Measured on CaTiO3 (Pnma): density 4.1 g/cm³ (293 K).", "Measured on CaTiO3 (perovskite, Pnma): density 4.03 g/cm³ (293 K).", "Measured on CaTiO3 (Pnma): density 4 g/cm³.", "Measured on CaTiO3 (orthorhombic, Pnma): longitudinal speed of sound 8.84 km/s (polycrystal).", "Measured on CaTiO3 (perovskite, Pnma): longitudinal speed of sound 8.84 km/s (isotropic aggregate).", "Measured on CaTiO3 (perovskite, Pnma): longitudinal speed of sound 8.84 km/s (isotropic aggregate value).", "Measured on CaTiO3 (Pnma): shear modulus 106 GPa (ultrasonic interferometry).", "Measured on CaTiO3 (perovskite, Pnma): shear modulus 104 GPa.", "Measured on CaTiO3 (Pnma): shear modulus 105.5 GPa (polycrystal, pulse-echo ultrasonics).", "Measured on CaTiO3 (perovskite, Pnma): transverse speed of sound 5.07 km/s (isotropic aggregate).", "Measured on CaTiO3 (orthorhombic, Pnma): transverse speed of sound 5.07 km/s (polycrystal)."], "structure": {"cell": {"a": 5.422, "b": 7.601, "c": 5.431}, "sites": [["Ca", "4e", 0, 0.25, 0.4881], ["Ti", "4a", 0, 0, 0], ["O", "4e", 0, 0.25, 0.9159], ["O", "8g", 0.25, 0.0456, 0.25]], "relaxed_in": "r²SCAN", "starting_structure": "a calculated one from the Materials Project"}, "ground_state": {"method": "r²SCAN", "program": "dft", "energy_above_hull_meV_per_atom": 12, "magnetic_order": "none"}, "notes_on_the_results": {"notes": ["The remaining notes are on the crystal's structure and ground state.", "The crystal lies 12 meV per atom above another structure of this formula, a measured one (COD 1567488) in space group Pnma."]}, "run_times": {"this_property": ["r²SCAN relaxation in a fixed cell for the elastic constants, 6 runs (10 atoms, 180 k-points, 4 steps): 6 to 16 s each on 16 vCPUs (AMD EPYC), summing to 60 s.", "r²SCAN relaxation in a fixed cell for the elastic constants (10 atoms, 180 k-points, 1 step): 9 s on 4 vCPUs (AMD EPYC).", "Together these used 17 vCPU-minutes."]}}